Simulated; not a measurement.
{"material": "amorphous Al₇₆Hf₁₃Zr₁₁ oxynitride with 37% N", "family": "amorphous high-κ oxides", "design": {"base": "Al", "second": "Hf", "second_percent": 13, "third": "Zr", "third_percent": 11, "fourth": null, "fourth_percent": 0, "nitrogen": 37}, "nominal_atomic_percent": {"Al": 32.11, "Hf": 5.49, "N": 21.37, "O": 36.39, "Zr": 4.65}, "method": "One cell of this glass, which learned potentials quenched from the melt and DFT then relaxed. One cell's values scatter about the glass's. Springs kept the hot anions from pairing. So fast a quench leaves more disorder than a real glass has, and the composition may really crystallise or unmix. VASP then calculated the cells in r²SCAN+rVV10 at one k-point, without spin. A cell counts as relaxed if no force is over 0.15 eV/Å. A learned potential proposes how the ions follow a strain or a field, and directions in which it slides are pinned. That can leave one cell's modulus a fifth too high. The moduli are Voigt's averages, an upper bound. Neighbours are counted within 1.32 times the cation's usual distance to its three nearest anions, and their means are over the cations. The mean bond length averages each kind of bond's median. The formation energy is from the elements' crystals and molecules, whose runs had their own cutoff and k-meshes, with no correction. The electrons' responses are plain r²SCAN's. The spectrum is of independent electrons on a finer mesh, with the empty bands raised by HSE06's shift. Tauc's line is fitted where α is 30,000 to 200,000 per cm, and no gap is given where it ends well below the cells' lowest transitions. The index is at 633 nm, from ε∞ in a finite field, with that spectrum's dispersion.", "check_against_measurements": {"summary": "Against measurements on dense films and bulk glasses of oxides and oxynitrides, this method's mean error, and its root-mean-square error in a change, were: density 1% low and 5% (45 cases); Young's modulus 18% low and 21% (29 cases); index 1% high and 3% (34 cases); dielectric constant κ 3% low and 37% (76 cases); Tauc gap 13% low and 23% (31 cases, and 1 with no value). Over amorphous materials of all sorts, they were 1% high and 2% for 50 bond lengths, and 1% high and 13% for 53 coordination numbers. No formation energy or thermal conductivity was compared.", "properties": {"density": {"bar": "met", "least_change_taken_as_resolved": "12%"}, "Young's modulus": {"bar": "missed, with an error in a change of 21% (23% among films), against a bar of 11% and 64% for predicting no change", "least_change_taken_as_resolved": "26%"}, "refractive index": {"bar": "missed, with an error in a change of 4.1% among films, against a bar of 3.5% and 19% for predicting no change", "least_change_taken_as_resolved": "7%"}, "dielectric constant κ": {"bar": "missed, with an error in a change of 37% (45% among films), against a bar of 15% and 90% for predicting no change", "least_change_taken_as_resolved": "57%"}, "Tauc gap": {"bar": "missed, with an error in a change of 23%, against a bar of 9% and 39% for predicting no change", "least_change_taken_as_resolved": "26%"}, "mean bond length": {"bar": "missed, with an error in a change of 2.7% among films, against a bar of 2% and 22% for predicting no change", "least_change_taken_as_resolved": "4%"}, "mean coordination number": {"bar": "missed, with an error in a change of 13% (15% among films), against a bar of 10% and 69% for predicting no change", "least_change_taken_as_resolved": "17%"}}}, "atoms_in_the_cell": {"Al": 34, "Hf": 5, "N": 22, "O": 38, "Zr": 5}, "density_g_per_cm3": 4.469, "youngs_modulus_gpa": 187.546, "mean_coordination": 4.659, "mean_bond_length_angstrom": 1.925, "formation_energy_ev_per_atom": -2.569, "static_dielectric_constant": 12.654, "refractive_index": 2.009, "tauc_gap_ev": 3.928, "bulk_modulus_gpa": 148.406, "shear_modulus_gpa": 72.728, "electronic_dielectric_constant": 3.898, "hse06_gap_between_levels_at_gamma_ev": 4.088, "failures": [], "structure_from_the_learned_potential": {"cubic_cell_side_angstrom": 10.574, "positions_angstrom": {"Al": [[3.117, 1.561, 4.518], [9.701, 6.119, 0.339], [5.427, 0.144, 4.124], [5.903, 10.031, 0.694], [0.972, 7.039, 5.591], [3.818, 9.319, 9.476], [0.662, 0.895, 2.829], [8.222, 0.857, 1.641], [5.8, 8.122, 6.55], [6.105, 8.139, 2.836], [5.133, 6.831, 0.361], [5.199, 2.278, 1.955], [5.507, 0.381, 8.222], [8.774, 8.586, 10.186], [1.843, 3.965, 4.512], [2.311, 3.106, 1.316], [0.268, 1.812, 5.987], [10.337, 9.342, 7.091], [1.282, 0.601, 8.738], [7.142, 5.195, 2.041], [1.134, 9.068, 0.735], [7.575, 3.061, 0.236], [8.966, 8.947, 2.1], [0.014, 1.626, 0.132], [3.682, 6.652, 4.801], [4.185, 6.007, 7.736], [7.986, 2.123, 4.436], [7.917, 9.338, 7.624], [1.397, 7.199, 8.571], [4.223, 3.141, 6.871], [9.734, 4.239, 6.066], [4.267, 4.863, 2.567], [1.073, 6.637, 3.14], [7.779, 9.653, 4.752]], "Hf": [[4.587, 3.811, 10.034], [6.487, 4.9, 5.217], [1.971, 6.249, 0.544], [9.865, 3.945, 2.453], [3.234, 9.18, 3.159]], "N": [[8.878, 9.124, 6.049], [10.06, 8.086, 0.863], [0.441, 5.875, 9.537], [2.285, 8.138, 9.966], [2.033, 5.811, 4.59], [1.264, 1.592, 4.422], [6.688, 3.456, 9.247], [2.533, 4.338, 10.55], [7.756, 9.685, 0.772], [5.667, 4.058, 1.628], [9.053, 2.245, 5.918], [7.972, 4.606, 6.969], [7.971, 5.197, 3.744], [5.13, 5.831, 9.372], [3.667, 10.434, 4.873], [4.148, 7.331, 6.472], [1.145, 8.187, 7.061], [5.22, 9.79, 2.45], [8.494, 4.606, 0.895], [0.648, 2.39, 1.651], [0.444, 5.555, 1.796], [7.856, 8.374, 3.438]], "O": [[10.571, 4.064, 4.347], [5.009, 8.518, 0.015], [1.786, 10.25, 2.097], [6.131, 9.504, 5.432], [9.666, 0.016, 2.495], [5.281, 1.793, 7.206], [4.766, 5.236, 4.205], [2.821, 3.806, 2.885], [4.978, 0.225, 9.888], [10.105, 6.028, 6.109], [7.237, 0.583, 3.998], [0.816, 2.238, 9.258], [3.432, 3.281, 8.412], [0.652, 3.452, 6.821], [2.76, 10.396, 8.367], [4.682, 1.761, 3.543], [8.318, 6.83, 9.865], [10.515, 7.557, 4.096], [6.599, 1.553, 1.166], [4.808, 9.387, 7.737], [0.633, 10.562, 10.293], [6.406, 6.797, 1.633], [9.367, 9.21, 8.643], [3.866, 6.137, 1.397], [7.253, 0.376, 7.95], [0.486, 0.422, 7.146], [1.986, 7.77, 2.098], [2.457, 5.824, 7.927], [2.336, 8.254, 4.766], [5.097, 4.69, 6.881], [6.933, 7.903, 7.932], [3.161, 3.059, 5.508], [4.578, 7.649, 3.629], [3.834, 2.269, 0.829], [8.867, 1.789, 0.178], [8.551, 2.371, 2.798], [6.775, 6.867, 5.629], [6.596, 2.875, 5.284]], "Zr": [[7.197, 5.619, 8.649], [7.346, 2.564, 7.268], [3.044, 9.227, 6.491], [1.452, 4.183, 8.737], [8.689, 6.939, 4.808]]}}, "structure_relaxed_by_dft": {"cubic_cell_side_angstrom": 10.574, "positions_angstrom": {"Al": [[3.12, 1.56, 4.522], [9.698, 6.124, 0.345], [5.422, 0.138, 4.13], [5.902, 10.036, 0.692], [0.98, 7.045, 5.586], [3.816, 9.324, 9.475], [0.662, 0.899, 2.834], [8.217, 0.857, 1.64], [5.806, 8.113, 6.547], [6.106, 8.136, 2.835], [5.126, 6.837, 0.362], [5.194, 2.271, 1.958], [5.502, 0.383, 8.217], [8.768, 8.589, 10.19], [1.84, 3.958, 4.5], [2.306, 3.098, 1.312], [0.262, 1.816, 5.989], [10.342, 9.347, 7.094], [1.281, 0.608, 8.741], [7.131, 5.199, 2.033], [1.139, 9.066, 0.736], [7.579, 3.053, 0.241], [8.975, 8.952, 2.1], [0.013, 1.621, 0.138], [3.682, 6.652, 4.797], [4.194, 5.999, 7.744], [7.974, 2.116, 4.433], [7.922, 9.339, 7.615], [1.396, 7.201, 8.572], [4.222, 3.146, 6.864], [9.724, 4.244, 6.072], [4.255, 4.862, 2.564], [1.07, 6.635, 3.14], [7.785, 9.653, 4.747]], "Hf": [[4.586, 3.775, 10.031], [6.478, 4.899, 5.204], [1.965, 6.244, 0.546], [9.845, 3.959, 2.473], [3.23, 9.174, 3.166]], "N": [[8.89, 9.128, 6.042], [10.064, 8.086, 0.862], [0.441, 5.881, 9.537], [2.29, 8.148, 9.962], [2.034, 5.808, 4.584], [1.268, 1.598, 4.428], [6.699, 3.46, 9.243], [2.545, 4.341, 10.558], [7.757, 9.688, 0.782], [5.657, 4.054, 1.634], [9.044, 2.247, 5.916], [7.981, 4.606, 6.97], [7.981, 5.193, 3.734], [5.13, 5.818, 9.38], [3.672, 10.435, 4.888], [4.155, 7.324, 6.473], [1.155, 8.193, 7.059], [5.217, 9.785, 2.449], [8.487, 4.615, 0.886], [0.641, 2.39, 1.66], [0.427, 5.556, 1.799], [7.865, 8.367, 3.436]], "O": [[10.566, 4.064, 4.354], [5.014, 8.523, 0.006], [1.787, 10.25, 2.102], [6.142, 9.495, 5.433], [9.667, 0.023, 2.495], [5.278, 1.799, 7.208], [4.763, 5.235, 4.198], [2.81, 3.809, 2.877], [4.983, 0.235, 9.885], [10.113, 6.035, 6.108], [7.232, 0.577, 3.988], [0.815, 2.244, 9.267], [3.431, 3.292, 8.403], [0.644, 3.452, 6.827], [2.769, 10.415, 8.369], [4.673, 1.748, 3.539], [8.326, 6.833, 9.869], [10.519, 7.566, 4.093], [6.598, 1.561, 1.164], [4.816, 9.374, 7.747], [0.643, 10.56, 10.297], [6.403, 6.798, 1.63], [9.367, 9.205, 8.642], [3.863, 6.146, 1.404], [7.252, 0.374, 7.943], [0.478, 0.432, 7.154], [1.985, 7.772, 2.102], [2.466, 5.834, 7.944], [2.351, 8.244, 4.773], [5.102, 4.69, 6.873], [6.948, 7.897, 7.914], [3.156, 3.058, 5.506], [4.583, 7.653, 3.636], [3.828, 2.259, 0.83], [8.867, 1.79, 0.175], [8.535, 2.373, 2.793], [6.765, 6.861, 5.608], [6.589, 2.876, 5.272]], "Zr": [[7.213, 5.596, 8.674], [7.348, 2.557, 7.267], [3.053, 9.221, 6.502], [1.451, 4.187, 8.731], [8.691, 6.939, 4.811]]}}, "run_times": ["melt and quench on the learned potential PET-MAD-S 1.6 (with VASP's single points, to correct its pressure), 6 runs (97 to 104 atoms): 2,750 to 5,029 s each on 4 vCPUs (AMD EPYC, Intel Xeon).", "r²SCAN+rVV10 relaxation in VASP, 6 runs (97 to 104 atoms): 207 to 479 s each on 16 vCPUs (AMD EPYC, Intel Xeon).", "r²SCAN response to a field in VASP, 4 runs (97 to 104 atoms): 1,164 to 2,483 s each on 16 vCPUs (AMD EPYC).", "r²SCAN+rVV10 force constants in VASP, 4 runs (97 to 104 atoms): 406 to 432 s each on 16 vCPUs (AMD EPYC, Intel Xeon).", "r²SCAN+rVV10 elastic constants in VASP, 6 runs (97 to 104 atoms): 642 to 1,101 s each on 16 vCPUs (AMD EPYC, Intel Xeon).", "HSE06 levels in VASP, 4 runs (97 to 104 atoms): 131 to 181 s each on 16 vCPUs (AMD EPYC, Intel Xeon).", "r²SCAN optical spectrum in VASP, 4 runs (97 to 104 atoms): 342 to 580 s each on 16 vCPUs (AMD EPYC, Intel Xeon)."]}